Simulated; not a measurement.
{"formula": "SiC", "space_group": "P6_3mc", "property": "point defect", "of": {"defect": "Re on C's site", "site": ["C", "2a", 0, 0, 0.1874]}, "method": {"name": "r²SCAN supercell at one k-point, searched from several starting structures in PBEsol, corrected for its size, and set against HSE06's band edges, with the energies of the states that are stable or nearly so from a larger supercell of 184 atoms", "program": "VASP 6.6.1, with our DFT code for the band edges and the permittivity, and pydefect 0.10.1 for the correction", "known_error": "Twenty-nine levels of Ti to Cu, nearly all in tetrahedral semiconductors, were 0.2 eV from measured ones on average, but both in gaps of over 3.5 eV were 0.8 too high; formation energies were 0.5 eV off for Schottky and Frenkel pairs, nearly all in halides, and a like calculation of neutral oxygen vacancies was 0.8 eV off; those tests had no larger supercell and no 4d or 5d guest."}, "notes": ["Where Re has a partly filled d or f shell, its levels are less sure, since r²SCAN misplaces such a shell.", "Spin–orbit coupling is left out, though it is strong in the 5d shell of Re, so any level or spin that involves that shell is less sure.", "The remaining notes are on the crystal's structure and ground state.", "A crystal with this formula and space group has been made, but this one began from another, predicted structure, and needn't have the same arrangement of atoms.", "The gap in r²SCAN is typically 20 to 30% too narrow, by our tests."], "caution": "Some of these results are doubtful; see the notes after them.", "values": {"host_band_gap_eV": 3.14, "stable_charges": [3, 2, 1, 0, -1], "further_charges_may_be_stable": true, "transition_levels": [{"charges": "+3/+2", "above_valence_band_eV": 0.41, "below_conduction_band_eV": 2.73}, {"charges": "+2/+1", "above_valence_band_eV": 0.9, "below_conduction_band_eV": 2.24}, {"charges": "+1/0", "above_valence_band_eV": 1.94, "below_conduction_band_eV": 1.2}, {"charges": "0/-1", "above_valence_band_eV": 2.54, "below_conduction_band_eV": 0.6}], "formation_energy_with_fermi_level_at_valence_band_top_eV": {"+3": 5.25, "+2": 5.66, "+1": 6.56, "0": 8.5, "-1": 11.04}, "formation_energy_with_fermi_level_in_mid_gap_eV": 8.13, "growth_for_these_energies": {"favours_the_defect": "most", "chemical_potentials_from_elements_at_0_K_eV": {"Re": -0.12, "C": -0.01}, "in_equilibrium_with": ["solid Re₂C from the Materials Project", "solid Re₄Si₇ from the Materials Project"]}, "unpaired_electrons": {"+3": 0, "+2": 1, "+1": 2, "0": 1, "-1": 0}, "capture_of_a_carrier": {"charge_before": 0, "captures": "hole", "zero_phonon_line_eV": 1.94, "relaxation_energy_eV": 0.38, "mean_phonon_energy_meV": 70, "huang_rhys_factor": null, "classical_barrier_to_nonradiative_capture_eV": 1.61, "emission_peak_if_radiative_eV": 1.56, "emission_width_at_300_K_eV": 0.41}}, "structure": {"cell": {"a": 3.078, "c": 10.076}, "sites": [["Si", "2a", 0, 0, 0], ["Si", "2b", "1/3", "2/3", 0.2501], ["C", "2a", 0, 0, 0.1874], ["C", "2b", "1/3", "2/3", 0.4381]], "relaxed_in": "r²SCAN", "starting_structure": "a calculated one from the Alexandria database"}, "ground_state": {"method": "r²SCAN", "program": "our DFT code", "energy_above_hull_meV_per_atom": 0, "magnetic_order": "none"}, "notes_on_the_results": {"notes": ["Charges from +3 to −1 were calculated, in a supercell of 96 atoms whose images lie 10.1 Å apart. There, at one mean-value k-point, away from Γ, VASP relaxed 53 defect structures with PBEsol, and then, with r²SCAN, the best at each charge that the defect held. A relaxation stops, often at its first step in the second functional, once it is predicted to gain under 4 meV more in the first or 8 meV in the second, and that gain is counted. One that runs out of steps may have up to 50 meV left. The size correction (after Kumagai and Oba) uses a static permittivity of 9.8 to 10.4 by axis. Each of two sites of C had its own search through the charges. The numbers here are for the site C1, on which the defect costs least in r²SCAN, to within 0.05 eV, at a charge of 0.", "Aligned by the mean electrostatic potential, HSE06's valence-band top lies 0.49 eV below r²SCAN's, and its conduction-band bottom 0.04 eV above r²SCAN's, whose gap is 2.61 eV with the supercell's settings. Unless it is said below, a deep level stays put while those edges move, so its depth changes by that edge's shift.", "With r²SCAN, VASP also relaxed the states that are stable or nearly so in a larger supercell, of 184 atoms whose images lie 13.0 Å apart, and corrected them likewise. That changed their energies by −0.11 eV at +3, −0.05 eV at +2, −0.06 eV at +1, −0.04 eV at 0 and −0.07 eV at −1. The results include those changes, while the structures, the relaxation that follows a capture and any other state's energy are the first cell's. Counting from the valence-band top, the first cell alone gave (+3/+2) at 0.35 eV; (+2/+1) at 0.91 eV; (+1/0) at 1.92 eV; (0/−1) at 2.58 eV.", "At a charge of +3, it has 4 Si at 2.27 to 2.69 Å and 3 C at 2.33 to 2.35 Å, where C had 4 Si at 1.89 Å, and lies 0.9 Å off the site. At a charge of +2, with one unpaired electron and 72% of the atoms' spin on one Re, it has 4 Si at 2.24 to 2.65 Å and 3 C at 2.34 to 2.37 Å, where C had 4 Si at 1.89 Å, and lies 0.9 Å off the site. At a charge of +1, with two unpaired electrons and 75% of the atoms' spin on one Re, it has 4 Si at 2.21 to 2.60 Å and 3 C at 2.38 Å, where C had 4 Si at 1.89 Å, and lies 0.9 Å off the site. At a charge of 0, with one unpaired electron and 76% of the atoms' spin on one Re, it has 4 Si at 2.18 to 2.56 Å and 3 C at 2.33 to 2.44 Å, where C had 4 Si at 1.89 Å, and lies 1.0 Å off the site. At a charge of −1, it has 4 Si at 2.17 to 2.54 Å and 3 C at 2.35 Å, where C had 4 Si at 1.89 Å, and lies 1.0 Å off the site.", "At a charge of 0 the defect can capture a hole from the valence-band top, which frees 1.94 eV. The atoms then move, by 20.2 amu^½ Å in mass-weighted distance, and give 0.38 eV to phonons, so the emission peaks at 1.56 eV. Of that relaxation, 0.10 eV is the correction for the cell's size, mostly for the ions' polarisation beyond it. The motion and its forces are only those within the cell. By the forces that set off that motion, the phonons' mean energy is 70 meV, and so the Huang–Rhys factor is 5.4. That makes the band 0.38 eV wide at half its height in the cold, and 0.41 eV at 300 K. The two states' parabolas cross 1.6 eV up, which is the classical barrier to capture without light. Any error in HSE06's gap passes into these energies. Stiff modes rule the phonons' mean energy, and far softer ones the atoms' motion, so that Huang–Rhys factor can't be trusted. This isn't the light of a transition within Re's own d or f shells, which wasn't calculated. In our tests in GaN, this method's emission peaks were 0.15 to 0.9 eV too low.", "The levels on the other site are only for information, and are from r²SCAN's energies in the first supercell, counted from HSE06's valence-band top. On C2 it costs 0.07 eV less in mid-gap, and has (+3/+2) at 0.57 eV; (+2/+1) at 0.72 eV; (+1/0) at 2.08 eV; (0/−1) at 2.63 eV.", "The supercell's shape and volume were held, and the strain around this Re reaches its images, so the formation energies may be too high or too low.", "The size correction reaches 1.9 eV in the first supercell, so the energy at a charge of +3 is less sure. The level (+3/+2) lies inside r²SCAN's own valence band, and would leave the gap if it moved with that edge to HSE06's. No charge more positive than +3 was calculated, though it may reach one, so a level may be missing, and the formation energy too high. Each charge's spin was chosen at a k-point that splits degenerate levels, and in PBEsol unless another came close there, so a higher one may be the true one. Only the nearest neighbours are listed, so longer bonds may be left out. An element's sites are numbered in the order in which the structure lists them. HSE06 often makes so wide a gap too narrow, by a few tenths of an eV or, in the widest, by over 2 eV, so levels may lie further from one edge or both than is given, and one just inside the true gap may be missed. The edges' error also passes into the formation energies of charged states, and of those with a shallow or localised carrier.", "This defect has settled charges or levels only in r²SCAN, so no other functional confirms them.", "Across a series of dopants on C's site in this crystal, r²SCAN, HSE06 and DD-RSH-CAM mostly agree on the trend of the levels that all three give as values. Among 26 dopants, 612 pairs of those levels have the same charges and lie at least 5% of the gap apart in some functional, and all three put 551 of these pairs in the same order. That leaves out any level that one of them doesn't settle, on which they may agree less. On whether a dopant can turn positive, negative, both or neither anywhere in the gap, they agree for 20 of the 24 whose stable charges all three give."]}, "run_times": {"this_property": ["Our DFT code, r²SCAN single point (8 atoms, 192 k-points): 10 s on 4 vCPUs (Intel Xeon).", "Our DFT code, HSE06 single point with band energies (8 atoms, 192 k-points, bands at 2 k-points): 10 s on 16 vCPUs (Intel Xeon).", "Our DFT code, r²SCAN single point with band energies (8 atoms, 300 k-points, bands at 4 k-points): 7 s on 4 vCPUs (Intel Xeon).", "Our DFT code, r²SCAN DFPT Γ-point phonons, permittivity and Born charges with their ground state (8 atoms, 192 k-points, further k-points of its own for the field's response): 13 s on 16 vCPUs (Intel Xeon).", "pydefect, finite-size charge corrections, 61 runs: 1 to 4 s each on 4 vCPUs (AMD EPYC), summing to 2.4 min.", "Its runs, timed or not, include those on the perfect crystal, and any on an element, but not those behind its hull of competing phases."]}}